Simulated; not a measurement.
{"formula": "SrPtSn2", "space_group": "Immm", "property": "electric field gradients and quadrupole couplings", "method": {"name": "r²SCAN", "program": "dft", "known_error": "These runs use's own PAW data, which differ from the ground state's."}, "notes": ["The gradients are for atoms at rest. Vzz is the tensor's principal value of largest size. A coupling is the size of eQVzz/h, for the isotope's tabulated quadrupole moment Q (Stone, IAEA, INDC(NDS)-0833, 2021). A site's number counts its element's sites in the structure's order.", "Spin–orbit coupling is left out, which can move the gradients at and beside Pt and Sn. In our tests it moved some heavy elements' by next to nothing, and Bi's in Bi₂Se₃ by over half.", "We haven't compared a gradient at Pt with measurement, so the known error doesn't cover it."], "caution": "Some of these results are doubtful; see the notes after them.", "values": {"sites": {"Sr1": {"Vzz_1e21_V_per_m2": 2.72, "asymmetry": 0.6, "isotope": "87Sr", "quadrupole_coupling_size_MHz": 20.1, "highest_NQR_line_MHz": 3.25}, "Sr2": {"Vzz_1e21_V_per_m2": 1.73, "asymmetry": 0.85, "isotope": "87Sr", "quadrupole_coupling_size_MHz": 12.7, "highest_NQR_line_MHz": 2.0}, "Pt": {"Vzz_1e21_V_per_m2": -14.3, "asymmetry": 0.77, "Vzz_axis": "towards a neighbouring Sn"}, "Sn1": {"Vzz_1e21_V_per_m2": -18.2, "asymmetry": 0.19}, "Sn2": {"Vzz_1e21_V_per_m2": -10.7, "asymmetry": 0.25}, "Sn3": {"Vzz_1e21_V_per_m2": 14.4, "asymmetry": 0.02}}}, "structure": {"cell": {"a": 4.789, "b": 9.664, "c": 17.607}, "sites": [["Sr", "4g", 0, 0.2422, 0], ["Sr", "4i", 0, 0, 0.2049], ["Pt", "8l", 0, 0.2526, 0.3499], ["Sn", "4i", 0, 0, 0.4155], ["Sn", "4j", 0.5, 0, 0.079], ["Sn", "8l", 0, 0.3436, 0.1969]], "relaxed_in": "r²SCAN", "starting_structure": "a calculated one from the Alexandria database"}, "ground_state": {"method": "r²SCAN", "program": "dft", "energy_above_hull_meV_per_atom": 10, "magnetic_order": "none"}, "notes_on_the_results": {"notes": ["By Löwdin's projections in the DFT code, Pt's d orbitals hold 9.06 electrons, and dxy + dx²−y² − (dxz + dyz)/2 − dz² is −0.02, with z along the axis of Vzz. These counts move charge from anions to cations, so they compare only between sites with like neighbours, and to about 0.03 electron. A positive imbalance makes Vzz more positive, but uneven p orbitals, which aren't counted, often outweigh it.", "The gradient at Pt is what is left of large parts that cancel.", "At Sr1, Sr2, Sn1, Sn2 and Sn3, a coarser mesh of k-points may change the gradient by up to a quarter, or by 0.04 × 10²¹ V/m² where it is small.", "Where the asymmetry is near 1, Vzz's sign and axis say little.", "The remaining notes are on the crystal's structure and ground state.", "The crystal lies 10 meV per atom above another structure of this formula, one built by analogy with a form of SrNiSn₂, in space group Cmcm."]}, "run_times": {"this_property": ["r²SCAN single point with electric field gradients (16 atoms, 540 k-points): 3.5 min on 4 vCPUs (Intel Xeon).", "r²SCAN single point with electric field gradients on a coarser k-mesh as a check (16 atoms, 225 k-points): 3.6 min on 4 vCPUs (Intel Xeon).", "r²SCAN single point (16 atoms, 225 k-points): 29 s on 16 vCPUs (Intel Xeon).", "Together these used 36 vCPU-minutes."]}}